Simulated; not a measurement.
{"property": "core-level binding energies and their shifts (XPS)", "surface": "amorphous SiO₂ with 4.1 F per nm²", "species": "The face's own top atoms, with nothing added.", "structure_from": "r²SCAN+rVV10 in our DFT code relaxed it.", "series": ["Core levels of fluorinated SiO₂, changing its form and face", "Core levels of amorphous SiO₂, changing how the surface is ended"], "slab": "The slab was cut from a glass that the learned potential PET-MAD-S 1.6 quenched from the melt, and that r²SCAN+rVV10 relaxed to zero stress. Its lower part is held, and the cut bonds there are capped with H or OH. That potential chose which silanols to condense, and annealed the top, and r²SCAN+rVV10 then chose among several forms. F took the place of every silanol's OH, and one Si bears two. Here its cell has 54 O, 29 Si, 6 H and 6 F in all, on 1.45 nm². This is one patch of 1.5 nm² of one glass, whose sites differ from each other and from other patches'. It has strained small rings, and hollows about 5 Å deep. Its highest filled level lies at its back. The clean face is metastable, as a rearranged form of a slab of 95 atoms lies about 1.6 eV lower in r²SCAN+rVV10.", "definition": "A binding energy is the energy that takes one electron out of that atom's core shell, with the other electrons relaxed and the nuclei held, as in the main line of an X-ray photoelectron spectrum (XPS). It counts from the clean face's vacuum level, with the substrate's own lines held where they are on the clean face, as spectra are aligned in practice. A measured spectrum counts from the sample's Fermi level, and so lies several eV lower, so it's the distances between the lines here, the substrate's included, that compare with one. A shift is this line less the other, so that a positive one is a higher binding energy. Its initial-state part is the change in the depth of the shell's Kohn–Sham level without a hole, and its final-state part is the rest, which is negative where the hole is better screened. Satellites, multiplets and vibrations are left out.", "method": "Plane-wave PAW DFT in VASP 6.6.1, in r²SCAN, HSE06 and PBEsol, all on that one structure, with a cutoff of 450 eV, real-space projectors, Gaussian smearing of 0.05 eV, the Γ point, and the Coulomb kernel cut off across the vacuum. The PAW files are O, Si_GW, H and F. Each energy is the difference of two self-consistent total energies, with and without the hole (ΔSCF). The hole is spherical and has no spin, and the rest of the core is frozen. The runs have no spin. The electron leaves the slab. Our own classical correction turns the thin slab, with a hole in every cell, into a thick solid with one hole. It treats the hole as a charge in a layered dielectric (after Komsa and Pasquarello, Phys. Rev. Lett. 110, 095505, 2013), whose permittivity is the slab's own answer to a field in r²SCAN. With a hole the bands' fillings are held, with few or no empty bands, so VASP's warnings of too few bands and of their order are expected. The energy is minimised until a step gains under 3 meV, or for at most 16 steps (twice, if those still gain over 30), in PBEsol from the ground state's orbitals, and then in each other functional from the last one's. That aims at the state which grows out of the ground state, though where the hole pulls an empty level down, electrons can drift into it. Charges are Bader's, from critic2, and count the hole's own. They're only a rough guide to a shift, since a hole makes its atom's basin swell, and the border between two atoms of one element moves easily. A bond here is a distance within about 0.4 Å of the sum of two covalent radii.", "scale": "The calculation gives only differences, so each functional is made to match one measured line of each element, which no shift depends on: F 1s at 694.31 eV in HF gas (as given by Beach, 1985); Si 2p3/2 at 107.1 eV in SiH4 gas (our estimate from the 107.3 eV that Ozaki et al., 2016 give for Si 2p, which we take for the doublet's centre); O 1s at 539.9 eV in H2O gas (as given by Ozaki et al., 2016).", "known_errors": "Our lab check was on OH, water and small molecules on oxides, half of them on TiO₂. r²SCAN missed 14 measured shifts between two lines of one element in one sample by 0.30 eV on average, or 11% of their mean size (HSE06 by 0.31 eV and PBEsol by 0.29 eV), and by 1.1 at most, and had the right sign in 14 of the 14 of 0.2 eV or more. It missed 4 distances between lines of unlike elements by 0.34 eV on average, or 0.16% (HSE06 by 0.26 eV and PBEsol by 0.53 eV), and by 0.5 at most. That met our own marks. It had no case like this one, with such a species on this sort of substrate, so these values' errors may be larger. On the molecules by which we chose the PAW files, r²SCAN's shifts differed on average from those of all-electron PySCF, whose whole core relaxes, by 0.03 eV for F (3%; 8 molecules; 0.01 eV in the final-state part alone), 0.18 eV for Si (7%; 6 molecules; 0.11 eV in the final-state part alone) and 0.03 eV for O (2%; 8 molecules; 0.05 eV in the final-state part alone). In tests on a few insulators and semiconductors, a line moved by 0.03 eV on average and 0.16 at most with the holes twice as far apart, at the same coverage (21 holes, in PBEsol); by 0.03 eV on average and 0.10 at most with a thicker slab (9 holes, in PBEsol); by 0.01 eV on average and 0.08 at most with a finer k-mesh (15 holes, in PBEsol); by 0.03 eV on average and 0.13 at most with a cutoff of 600 eV and exact projectors (9 holes, in r²SCAN). Between our thin slabs of one compound, the distance of the substrate's own lines from each other varies by up to about 0.4 eV (0.7 in SrTiO₃). A line also depends on its structure: bonds 0.02 Å shorter moved one molecule's Hf 4f by 0.22 eV.", "substrate": {"about": "Its own lines are of a hole on one atom near the clean slab's middle, which is only 5 Å under its outermost atoms, moved by their initial-state shifts to the mean of that element's atoms there.", "binding_energy_eV": {"Si 2p3/2": {"r²SCAN": 109.51, "HSE06": 109.57, "PBEsol": 109.25}, "O 1s": {"r²SCAN": 538.8, "HSE06": 538.8, "PBEsol": 538.77}}, "standard_deviation_of_those_atoms'_levels_in_r²SCAN_eV": {"Si": 0.17, "O": 0.17}, "electronic_permittivity_in_the_slab's_middle_in_r²SCAN": 2.3}, "lines": [{"line": "F 1s", "atom": "F1", "which_is": "F bonded to Si", "atoms_like_it_with_itself": 6, "bond_lengths_ang": {"Si": [1.57]}, "height_over_the_clean_face's_outermost_heavy_atom_ang": -0.2, "binding_energy_eV": {"r²SCAN": 693.22, "HSE06": 693.18, "PBEsol": 693.14}, "in_r²SCAN": {"bader_charge_without_and_with_the_hole_e": [-0.83, 0.01], "range_of_the_like_atoms'_initial-state_shifts_from_this_one_eV": [-0.2, 0.35], "correction_for_the_hole's_images_already_included_eV": 2.29}}, {"line": "Si 2p3/2", "atom": "Si2", "which_is": "Si bonded to F and 3 O", "atoms_like_it_with_itself": 4, "bond_lengths_ang": {"F": [1.57], "O": [1.61, 1.61, 1.63]}, "height_over_the_clean_face's_outermost_heavy_atom_ang": -1.6, "binding_energy_eV": {"r²SCAN": 109.78, "HSE06": 109.85, "PBEsol": 109.51}, "shifts": [{"from": "the substrate's own line", "eV": {"r²SCAN": 0.27, "HSE06": 0.29, "PBEsol": 0.26}, "initial-state_part_in_r²SCAN_eV": 0.0, "final-state_part_in_r²SCAN_eV": 0.27}], "in_r²SCAN": {"bader_charge_without_and_with_the_hole_e": [3.25, 3.55], "range_of_the_like_atoms'_initial-state_shifts_from_this_one_eV": [-0.08, 0.12], "correction_for_the_hole's_images_already_included_eV": 2.15}}, {"line": "O 1s", "atom": "O3", "which_is": "O bonded to 2 Si", "atoms_like_it_with_itself": 14, "bond_lengths_ang": {"Si": [1.62, 1.62]}, "height_over_the_clean_face's_outermost_heavy_atom_ang": -2.7, "binding_energy_eV": {"r²SCAN": 538.83, "HSE06": 538.8, "PBEsol": 538.78}, "shifts": [{"from": "the substrate's own line", "eV": {"r²SCAN": 0.02, "HSE06": -0.01, "PBEsol": 0.01}, "initial-state_part_in_r²SCAN_eV": 0.0, "final-state_part_in_r²SCAN_eV": 0.02}], "in_r²SCAN": {"bader_charge_without_and_with_the_hole_e": [-1.63, -0.91], "range_of_the_like_atoms'_initial-state_shifts_from_this_one_eV": [-0.19, 0.21], "correction_for_the_hole's_images_already_included_eV": 2.09}}, {"line": "Si 2p3/2", "atom": "Si4", "which_is": "Si bonded to 2 F and 2 O", "atoms_like_it_with_itself": 1, "bond_lengths_ang": {"F": [1.56, 1.58], "O": [1.6, 1.61]}, "height_over_the_clean_face's_outermost_heavy_atom_ang": -1.5, "binding_energy_eV": {"r²SCAN": 110.3, "HSE06": 110.37, "PBEsol": 110.0}, "shifts": [{"from": "the substrate's own line", "eV": {"r²SCAN": 0.79, "HSE06": 0.81, "PBEsol": 0.75}, "initial-state_part_in_r²SCAN_eV": 0.28, "final-state_part_in_r²SCAN_eV": 0.51}], "in_r²SCAN": {"bader_charge_without_and_with_the_hole_e": [3.25, 3.57], "correction_for_the_hole's_images_already_included_eV": 2.17}}, {"line": "Si 2p3/2", "atom": "Si5", "which_is": "Si bonded to 4 O", "atoms_like_it_with_itself": 2, "bond_lengths_ang": {"O": [1.61, 1.62, 1.63, 1.63]}, "height_over_the_clean_face's_outermost_heavy_atom_ang": -2.1, "binding_energy_eV": {"r²SCAN": 109.64, "HSE06": 109.7, "PBEsol": 109.39}, "shifts": [{"from": "the substrate's own line", "eV": {"r²SCAN": 0.13, "HSE06": 0.13, "PBEsol": 0.14}, "initial-state_part_in_r²SCAN_eV": 0.03, "final-state_part_in_r²SCAN_eV": 0.1}], "in_r²SCAN": {"bader_charge_without_and_with_the_hole_e": [3.23, 3.51], "correction_for_the_hole's_images_already_included_eV": 2.11}}], "agreement_of_the_functionals": {"shifts_whose_sign_they_agree_on": 3, "shifts_whose_sign_they_disagree_on": 0, "other_shifts_within_0.1_eV_of_zero_in_one_or_more": 1, "their_mean_span": "0.03 eV, or 10% of the shifts' mean size"}, "structure": {"about": "In Å, with z along the outward normal. The atoms with lines are numbered, and the slab's nearest atoms follow.", "cell_ang": [[12.048, 0.0, 0.0], [-0.184, 12.041, 0.0], [0.0, 0.0, 21.0]], "atoms": ["F1 0.00 0.00 0.00", "Si2 -1.61 7.46 -1.37", "O3 0.59 4.07 -2.49", "Si4 -3.15 0.38 -1.32", "Si5 3.72 4.99 -1.87", "F -4.32 0.47 -0.30", "Si -0.39 1.20 -0.94", "F -0.73 7.61 -0.08", "F -2.51 -1.06 -1.26", "O -3.70 0.64 -2.80", "O -1.15 8.59 -2.43", "O -1.99 1.42 -0.90", "O 4.90 5.46 -0.89", "O -3.13 7.81 -0.98", "Si -0.28 5.32 -3.03", "O 4.36 3.97 -2.95", "Si 1.49 3.19 -1.47", "O 3.10 6.32 -2.57", "O -1.33 5.97 -1.96", "O 2.63 4.21 -0.95", "O -1.03 4.73 -4.33", "O 0.42 2.52 -0.44", "O 0.02 0.81 -2.48", "O 0.67 6.53 -3.48", "O 2.28 1.89 -2.10", "Si 6.26 6.09 -1.46", "O 6.21 6.07 -3.10", "Si -4.02 1.79 -3.88", "Si -1.41 9.12 -3.92"]}, "run_times": ["the ground state of a slab in VASP, in PBEsol and then r²SCAN and then HSE06, with its answer to a field (95 atoms): 681 s on 16 vCPUs (Intel Xeon).", "a core hole of a slab in VASP, in PBEsol and then r²SCAN and then HSE06, 7 runs (95 atoms): 378 to 898 s each on 16 vCPUs (AMD EPYC, Intel Xeon)."]}